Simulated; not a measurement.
{"title": "A matched pair for the selective deposition of HfO₂: HfCpCl₃, with SiMe₂(NMe₂)₂ as the inhibitor, on Ru(0001) and on HfO₂", "precursor": "HfCpCl₃ [trichloro(cyclopentadienyl)hafnium]", "inhibitor": "SiMe₂(NMe₂)₂ [bis(dimethylamino)dimethylsilane]", "co-reactant": "H₂O [water]", "series": ["Selective deposition: each precursor, after SiMe₂(NMe₂)₂ [bis(dimethylamino)dimethylsilane], on two surfaces. The first is bare Ru(0001), and the second is amorphous HfO₂ with 6.7 OH per nm²", "Selective deposition: HfCpCl₃ [trichloro(cyclopentadienyl)hafnium], after each inhibitor, on two surfaces. The first is bare Ru(0001), and the second is amorphous HfO₂ with 6.7 OH per nm²"], "method": "Plane-wave PAW DFT, on periodic slabs. Learned potentials quenched any glass and proposed the poses and paths, and r²SCAN+rVV10 refined the lowest, so it gives the structures, bond lengths and charges. The other functionals' energies are single points on those structures, with hybrids only where the slab has a gap. A lower pose or path may exist, and only a few sorts of first reaction were searched. On a layer those were up to three sorts at what is left of the surface, and one attack on the inhibitor.", "known_errors": "Such calculations failed our test of whether they predict a measured selectivity. A kinetic rule, which we fixed beforehand, turned their energies into a call of growth on one surface, on the other, or with no selectivity. It was right for 22 of 50 published cases (44%), where always saying “no selectivity” is right for 25. Of the 25 selective cases it got 6 and had 3 backwards, and it called 9 of the other 25 selective. Where all the functionals agreed it was right for 19 of 38. On 24 further cases it got 11, as does that same guess. This tests the slabs, the energies and that rule together, and says nothing of any one energy's accuracy. The simpler comparisons of rates that are given here weren't tested themselves, and neither they nor the methods' agreement should be read as a forecast of whether or where a film grows. Each surface is one small, ideal patch, which is taken to stay as it is. A rate is that of the most reactive site that was found, however scarce, so a face with few such sites can seem as reactive as one with many. Steps, grain boundaries, dirt, later reactions, the precursor's decomposition in the gas and the growth of nuclei are left out, so a ratio of first steps' rates isn't a film's selectivity. This method's transition states missed our check against measurements: r²SCAN+rVV10 put 18 of 19, mostly of small molecules on silicon and metals, lower against the gas than experiments do, and was off by 0.38 eV on average (76% of their mean size, or 3.7 decades in a rate at 250 °C), and rev-vdW-DF2 by 0.30 eV (59%). A second check judged r²SCAN+rVV10's mean errors by pass marks that we fixed beforehand. Its measurements are mostly of small molecules, and its desorptions mostly of weakly bound ones, near 200 K. The 55 free-energy barriers to desorption from metals were 22% off, mostly too high, which passes, but is no better than guessing one value for all (rev-vdW-DF2 was 30% off, mostly too low, and misses). Without Au and Ag r²SCAN+rVV10's error is 32%, which would miss. The 31 on bare oxides and graphite were 18% off, which passes (rev-vdW-DF2 was 29% off, and misses). The 20 prefactors of desorption were 1.5 decades off, mostly too high, which only just passes, but is no better than guessing one value for all. The 16 free-energy barriers to a first reaction on metals were 26% off, mostly too low, which misses (rev-vdW-DF2 was 26% off, mostly too low, and misses). The 14 free-energy barriers to a layer's decomposition on metals were 51% off, mostly too high, which misses, and is no better than guessing one value for all (rev-vdW-DF2 was 50% off, and misses). The worst was four times too high, in a perfect layer that left its fragments no free site, and 3 more layers gave no value. The 10 chances that a precursor reacts at a collision were 4.2 decades off, too high in 8, which misses, and is no better than guessing one value for all (rev-vdW-DF2 was 4.0 decades off, too high in 8, and misses). About half of those references are our estimates from the dose that saturates a face, whereas the calculation is for its best site. The 12 chances that H₂ or CH₄ reacts at a collision with a metal were 1.6 decades off, too high in 12, which passes (rev-vdW-DF2 was 1.0 decades off, too high in 10, and passes). The 43 full layers' densities were 27% off, which misses. On metals the outcome was right for 42 of 43 molecules that react on heating, and 18 of 27 that leave whole, which misses. Another 5 of its slowest cases hadn't ended. No rate was checked for a precursor of Mo, Ru or Hf, on a native oxide, or for any precursor on a layer.", "definitions": "Energies are electronic ones, in eV, with no zero-point term. A binding energy, a top and a reaction energy count from the surface and the molecule apart, and are negative where they lie lower. A reaction's top is its highest saddle, or what stands in for one, and its products may lie higher still. Its barrier is that top above the whole molecule's bound state, as it's given. No barrier was searched between that state and the gas or a path's start, so the desorption barrier is taken as the binding's size. A reaction's values are those of the site where its path was followed, and its product may lie lower at another. A table of the fastest reaction's rates takes each method's own fastest at each temperature. But on a layer each reaction's way in from the gas was followed too, and gives the top where it's the harder step. A layer's loss counts from the intact layer, with any co-reactant apart. It's that of one of the better-held molecules, so a weaker one may go sooner, and the last ones later. A method that has no value for it is given r²SCAN+rVV10's in the fates. Those and the uptakes are a freshly dosed layer's, before any co-reactant. A star marks what is bound to the surface, and ·H a molecule or ligand that has taken up a hydrogen.", "rates": {"about": "Rates are by transition-state theory, from each named method's energies on r²SCAN+rVV10's structures, with a value for each temperature. The spread is the range of the methods' logarithms. rev-vdW-DF2 and optB88-vdW are close kin, so their agreement shows little. Gases are ideal, with their translation, rigid rotation, symmetry number and spin. Calculated vibrations are r²SCAN+rVV10's harmonic ones, of the whole molecule and of the surface's light atoms that it engages. A small imaginary one counts as real, and any under 50 cm⁻¹ is raised to that. Estimated vibrations come from a rule of ours, which turns a gas's rigid motions into soft vibrations and is fitted to calculated ones, so their prefactors are only typical ones. On 919 calculated states, most of them outside that fit, it misses the free energy's thermal part by 12% on average (about 13-fold in a rate at 280 °C), and by far more with bulky ligands, so it's shifted to match a like calculated state where there is one. For a bulky precursor that is bonded or reacting on an insulator's layer, that shift instead comes from fits of ours to how tightly its structure is held, made on about 4,000 calculated states. With each face left out in turn, they miss those states' thermal part by 5% on average (about threefold in a rate at 250 °C). They're less sure in the most crowded states, and at a top that is no saddle. On a conductor's layer the same fits are used, and are less sure, since they were made on insulators. They're corrected there by half of their mean miss on the clean face, for that precursor or else for others. Every site is taken to cover 0.2 nm², to match the calculated one, to ignore its neighbours and to trap each molecule that strikes it while it's empty. Desorption follows from that by detailed balance. “At once” marks a constant over kT/h, about 10¹³ s⁻¹, where this theory fails and no spread is given. A reaction's rate is how fast an unreacted site is converted for good, if that were its only reaction. A product can fall back until its by-product leaves, or until a further step uses it up, which is assumed to take a second. Only the time that a site spends unreacted is counted, so a rate can exceed that step's. A layer's group that leaves as a molecule counts as lost only once it's in the gas. An H atom that splits off an arriving molecule on a metal is assumed not to return. The rate includes the wait for a molecule, so it can't exceed the collisions, and methods that all reach that limit may still differ on the barrier. Tunnelling, other conformers and a weakly bound molecule's free gliding are left out, so the spread isn't the whole error. These are single steps on an ideal face, and not rates of growth.", "celsius": [150, 250, 350], "pressures_Pa": {"precursor": 10, "inhibitor": 100, "co-reactant": 100}}, "surfaces": {"Ru(0001)": {"is": "bare Ru(0001)", "work_function_eV": {"r²SCAN+rVV10": 5.15}}, "HfO₂": {"is": "amorphous HfO₂ with 6.7 OH per nm²", "note": "This is one patch of 1.2 nm² of one glass, whose sites differ from each other and from other patches'.", "slab's_band_edges_from_the_vacuum_eV": {"r²SCAN+rVV10": {"highest_filled": -5.69, "lowest_empty": -1.4}, "HSE06-D3(BJ)": {"highest_filled": -6.39, "lowest_empty": -1.07}}}}, "precursor_on_the_clean_surfaces": {"Ru(0001)": {"cell": "1.01 nm², 64 atoms before the gas, 3×3 k-points and 510 eV", "doubts": ["Some of these results are doubtful; see the notes after them."], "whole_molecule": {"held_by": "4 bonds between its Hf and the face's Ru, 5 bonds between its C and the face's Ru and 2 bonds between its Cl and the face's Ru", "shortest_distances_Å": {"its Hf to the face's Ru": 2.5, "its C to the face's Ru": 2.16, "its Cl to the face's Ru": 2.5}, "its_most_stretched_bond": "Hf–C, by 104%", "bader_charge_of_the_bound_molecule_e": -0.42, "binding_energy_eV": {"r²SCAN+rVV10": -3.56, "rev-vdW-DF2": -3.04, "optB88-vdW": -2.87, "spread": "0.69 eV (19%)"}, "vibrations": "calculated", "desorption": {"log10_prefactor_per_second_at_250_C": 18.8, "log10_rate_constant_per_second": {"r²SCAN+rVV10": [-23.5, -15.4, -9.9], "rev-vdW-DF2": [-17.3, -10.4, -5.7], "optB88-vdW": [-15.3, -8.7, -4.3], "spread": [8.2, 6.7, 5.6]}}}, "fastest_reaction_by_r²SCAN+rVV10_at_250_C": {"equation": "HfCpCl₃ → C₅H₄Cl₃Hf* + H*, by C–H scission", "doubts": ["Some of these results are doubtful; see the notes after them."], "sort": "scission of one of its C–H bonds", "lengths_at_its_top_Å": {"C–H, parting": 1.53}, "bader_charge_of_the_gas's_atoms_at_its_end_e": -0.8, "reaction_energy_eV": {"r²SCAN+rVV10": -3.08, "rev-vdW-DF2": -2.51, "optB88-vdW": -2.27, "spread": "0.81 eV (26%)"}, "vibrations": "calculated", "log10_prefactor_per_second_at_250_C": 13.0, "notes_on_the_results": {"doubts": ["By r²SCAN+rVV10 at 250 °C its H could return within a second, so its rate holds only if that H is carried off.", "Its reaction energy is that of a lower form of the product, to which no way was calculated."]}}, "other_reactions": [{"equation": "HfCpCl₃ → Hf(C₅H₅)Cl₂* + Cl*", "r²SCAN+rVV10": {"reaction_energy_eV": -3.2}, "notes_on_the_results": {"doubts": ["At 250 °C its product mostly falls back."]}}], "notes_on_the_results": {"doubts": ["The bound molecule has a bond far longer than in the gas (Hf–C, by 104%), so it's only loosely called whole. Its binding, and the barriers that count from it, are those of a molecule that has already opened or partly come apart."]}}, "HfO₂": {"cell": "1.19 nm², 105 atoms before the gas, 1×1 k-points and 540 eV", "whole_molecule": {"held_by": "2 bonds between its Hf and the face's O, 1 bond between its Cl and the face's Hf and 2 hydrogen bonds between its Cl and the face's H", "shortest_distances_Å": {"its Hf to the face's O": 2.17, "its Cl to the face's Hf": 2.77, "its Cl to the face's H": 2.26}, "its_most_stretched_bond": "Hf–Cl, by 9%", "bader_charge_of_the_bound_molecule_e": -0.1, "binding_energy_eV": {"r²SCAN+rVV10": -2.4, "rev-vdW-DF2": -1.95, "optB88-vdW": -2.2, "HSE06-D3(BJ)": -2.55, "ωB97M-V": -2.57, "spread": "0.62 eV (26%)"}, "vibrations": "calculated", "desorption": {"log10_prefactor_per_second_at_250_C": 19.2, "log10_rate_constant_per_second": {"r²SCAN+rVV10": [-7.9, -2.7, 0.8], "rev-vdW-DF2": [-2.5, 1.7, 4.5], "optB88-vdW": [-5.5, -0.7, 2.4], "HSE06-D3(BJ)": [-9.7, -4.1, -0.4], "ωB97M-V": [-9.8, -4.3, -0.5], "spread": [7.3, 6.0, 5.0]}}}, "fastest_reaction_by_r²SCAN+rVV10_at_250_C": {"equation": "O–H* + HfCpCl₃ → O–HfCl₃* + CpH", "sort": "exchange of its C₅H₅ with the face's O–H", "lengths_at_its_top_Å": {"O–H, parting": 1.35, "H–C, forming": 1.31, "Hf–O, forming": 1.98}, "reaction_energy_with_the_by_product_in_the_gas_eV": {"r²SCAN+rVV10": -1.42, "rev-vdW-DF2": -1.22, "optB88-vdW": -1.41, "HSE06-D3(BJ)": -1.55, "ωB97M-V": -1.45, "spread": "0.33 eV (23%)"}, "desorption_barrier_of_the_by_product_eV": {"r²SCAN+rVV10": 0.31, "rev-vdW-DF2": 0.17, "optB88-vdW": 0.3, "HSE06-D3(BJ)": 0.27, "ωB97M-V": 0.35, "spread": "0.18 eV (58%)"}, "vibrations": "calculated", "log10_prefactor_per_second_at_250_C": 13.4}, "other_reactions": [{"equation": "HfCpCl₃ → Hf(C₅H₅)Cl₂* + Cl*", "r²SCAN+rVV10": {"reaction_energy_eV": -2.12}, "notes_on_the_results": {"doubts": ["At 250 °C its product mostly falls back."]}}, {"equation": "O–H* + HfCpCl₃ → O–Hf(C₅H₅)Cl₂* + HCl", "doubts": ["Some of these results are doubtful; see the notes after them."], "r²SCAN+rVV10": {"reaction_energy_with_the_by_product_in_the_gas_eV": -1.07}, "notes_on_the_results": {"doubts": ["Its top is a constrained structure, and no saddle."]}}]}}, "inhibitor_on_the_clean_surfaces": {"Ru(0001)": {"cell": "1.01 nm², 64 atoms before the gas, 3×3 k-points and 510 eV", "whole_molecule": {"held_by": "2 bonds between its N and the face's Ru", "shortest_distances_Å": {"its N to the face's Ru": 2.3}, "its_most_stretched_bond": "Si–N, by 4%", "bader_charge_of_the_bound_molecule_e": 0.05, "binding_energy_eV": {"r²SCAN+rVV10": -2.08, "rev-vdW-DF2": -1.63, "optB88-vdW": -1.66, "spread": "0.45 eV (22%)"}, "vibrations": "calculated", "desorption": {"log10_prefactor_per_second_at_250_C": 20.5, "log10_rate_constant_per_second": {"r²SCAN+rVV10": [-3.6, 1.0, 4.1], "rev-vdW-DF2": [1.7, 5.3, 7.8], "optB88-vdW": [1.4, 5.0, 7.5], "spread": [5.3, 4.3, 3.7]}}}, "fastest_reaction_by_r²SCAN+rVV10_at_250_C": {"equation": "SiMe₂(NMe₂)₂ → C₆H₁₇N₂Si* + H*, by C–H scission", "doubts": ["Some of these results are doubtful; see the notes after them."], "sort": "scission of one of its C–H bonds", "lengths_at_its_top_Å": {"C–H, parting": 1.42}, "bader_charge_of_the_gas's_atoms_at_its_end_e": -0.55, "reaction_energy_eV": {"r²SCAN+rVV10": -2.75, "rev-vdW-DF2": -2.23, "optB88-vdW": -2.15, "spread": "0.60 eV (22%)"}, "vibrations": "calculated", "log10_prefactor_per_second_at_250_C": 12.3, "notes_on_the_results": {"doubts": ["Its reaction energy is that of a lower form of the product, to which no way was calculated."]}}, "other_reactions": [{"equation": "SiMe₂(NMe₂)₂ → SiMe₂(NMe₂)* + NMe₂*", "r²SCAN+rVV10": {"reaction_energy_eV": -2.41}, "notes_on_the_results": {"doubts": ["At 250 °C its product mostly falls back."]}}]}, "HfO₂": {"cell": "1.19 nm², 105 atoms before the gas, 1×1 k-points and 540 eV", "whole_molecule": {"held_by": "1 bond between its N and the face's Hf", "shortest_distances_Å": {"its N to the face's Hf": 2.64}, "its_most_stretched_bond": "Si–N, by 5%", "bader_charge_of_the_bound_molecule_e": 0.03, "binding_energy_eV": {"r²SCAN+rVV10": -1.23, "rev-vdW-DF2": -0.95, "optB88-vdW": -1.27, "HSE06-D3(BJ)": -1.35, "ωB97M-V": -1.39, "spread": "0.44 eV (36%)"}, "vibrations": "calculated", "desorption": {"log10_prefactor_per_second_at_250_C": 19.9, "log10_rate_constant_per_second": {"r²SCAN+rVV10": [6.8, 9.3, 11.0], "rev-vdW-DF2": [10.1, 12.0, "at once"], "optB88-vdW": [6.4, 9.0, 10.7], "HSE06-D3(BJ)": [5.3, 8.1, 10.0], "ωB97M-V": [5.0, 7.8, 9.7], "spread": [5.1, 4.2, null]}}}, "fastest_reaction_by_r²SCAN+rVV10_at_250_C": {"equation": "O–H* + SiMe₂(NMe₂)₂ → O–SiMe₂(NMe₂)* + HNMe₂", "sort": "exchange of its NMe₂ with the face's O–H", "lengths_at_its_top_Å": {"O–H, parting": 1.02, "H–N, forming": 1.61, "Si–O, forming": 2.42}, "reaction_energy_with_the_by_product_in_the_gas_eV": {"r²SCAN+rVV10": -1.39, "rev-vdW-DF2": -1.27, "optB88-vdW": -1.4, "HSE06-D3(BJ)": -1.47, "ωB97M-V": -1.35, "spread": "0.20 eV (14%)"}, "desorption_barrier_of_the_by_product_eV": {"r²SCAN+rVV10": 0.76, "rev-vdW-DF2": 0.74, "optB88-vdW": 0.87, "HSE06-D3(BJ)": 0.85, "ωB97M-V": 0.75, "spread": "0.13 eV (17%)"}, "vibrations": "calculated", "log10_prefactor_per_second_at_250_C": 11.0}, "other_reactions": [{"equation": "SiMe₂(NMe₂)₂ → SiMe₂(NMe₂)* + NMe₂*", "doubts": ["Some of these results are doubtful; see the notes after them."], "r²SCAN+rVV10": {"reaction_energy_eV": -0.83}, "notes_on_the_results": {"doubts": ["At 250 °C its product mostly falls back.", "Its reaction energy is that of a lower form of the product, to which no way was calculated."]}}]}}, "inhibitor_layers": {"Ru(0001)": {"form": "a layer of SiC₆H₁₇N₂ from SiMe₂(NMe₂)₂, held by C–Ru and N–Ru bonds (SiMe₂(NMe₂)₂ → SiC₆H₁₇N₂* + ½ H₂)", "molecules_in_the_cell": 3, "molecules_per_nm2": 1.9, "height_Å": 5.5, "bonds_to_the_face": {"C–Ru": {"for_each_molecule": 1.7, "mean_Å": 2.22}, "N–Ru": {"for_each_molecule": 1.3, "mean_Å": 2.29}}, "share_of_the_face_hidden_from_above": 0.93, "widest_opening_from_above_Å": 1.3, "widest_opening_with_one_missing_Å": 5.4, "energy_of_adding_the_first_eV": {"r²SCAN+rVV10": -2.2, "rev-vdW-DF2": -1.79, "optB88-vdW": -1.77, "spread": "0.43 eV (20%)"}, "loss_by_heat": {"equation": "C₆H₁₇N₂Si* → CH₂* + C₅H₁₅N₂Si*", "doubts": ["Only the scission of one of each molecule's Si–C bonds was searched. Its other bonds may part far sooner.", "Some of these results are doubtful; see the notes after them."], "reaction_energy_eV": {"r²SCAN+rVV10": -0.59, "rev-vdW-DF2": -0.53, "optB88-vdW": -0.32, "spread": "0.27 eV (46%)"}, "vibrations": "calculated and estimated", "log10_rate_of_crossing_its_top_per_molecule_per_second": {"r²SCAN+rVV10": [10.8, 11.1, 11.4], "rev-vdW-DF2": [10.8, 11.2, 11.4], "optB88-vdW": [8.9, 9.6, 10.1], "spread": [1.9, 1.6, 1.3]}, "notes_on_the_results": {"doubts": ["By r²SCAN+rVV10 at 250 °C its product mostly falls back, so its rate of crossing is an upper limit on its decomposing by this path.", "In C₆H₁₇N₂Si* → CH₂* + C₅H₁₅N₂Si* nothing was followed to the gas. Its products were reached by no joined path, and may still lie far above their lowest places. So the molecule may decompose nearly as fast as it crosses that top.", "Its reaction energy is that of a lower form of the product, to which no way was calculated."]}}, "loss_by_H₂O": {"equation": "C₆H₁₇N₂Si* + H₂O → SiMe₂(NMe₂)₂ + OH*", "doubts": ["Some of these results are doubtful; see the notes after them."], "reaction_energy_with_the_by_product_in_the_gas_eV": {"r²SCAN+rVV10": 0.78, "rev-vdW-DF2": 0.56, "optB88-vdW": 0.63, "spread": "0.22 eV (28%)"}, "vibrations": "calculated", "log10_rate_per_molecule_per_second": {"r²SCAN+rVV10": [-1.4, -0.7, -0.3], "rev-vdW-DF2": [-3.0, -2.0, -1.3], "optB88-vdW": [-2.7, -1.8, -1.1], "spread": [1.6, 1.3, 1.0]}, "notes_on_the_results": {"doubts": ["The layer is crowded, in that its weakest molecule gains 1.4 eV less than a lone one in r²SCAN+rVV10. Any one molecule's loss can relieve that, so a fast loss may only thin the layer."]}}}, "HfO₂": {"form": "a layer of SiC₄H₁₂N from SiMe₂(NMe₂)₂, held by Si–O bonds, in place of some of the face's H (SiMe₂(NMe₂)₂ + H* → SiC₄H₁₂N* + C₂H₇N)", "molecules_in_the_cell": 2, "molecules_per_nm2": 1.7, "height_Å": 3.8, "bonds_to_the_face": {"Si–O": {"for_each_molecule": 1.0, "mean_Å": 1.63}}, "hydrogen_bonds": {"the face's O–H to its N": {"for_each_molecule": 1.0, "mean_Å": 1.73}}, "share_of_the_face_hidden_from_above": 0.65, "widest_opening_from_above_Å": 3.9, "widest_opening_with_one_missing_Å": 8.4, "face's_protons_left_in_the_cell": {"O–H": 6}, "energy_of_adding_the_first_eV": {"r²SCAN+rVV10": -1.39, "rev-vdW-DF2": -1.26, "optB88-vdW": -1.4, "HSE06-D3(BJ)": -1.47, "ωB97M-V": -1.35, "spread": "0.21 eV (15%)"}, "loss_by_heat": {"equation": "C₄H₁₂NOSi* + H* → C₄H₁₃NOSi", "note": "In r²SCAN+rVV10 its top is crossed far faster than this, and the rate is set by the escape of what leaves.", "reaction_energy_with_the_by_product_adsorbed_eV": {"r²SCAN+rVV10": 0.96, "rev-vdW-DF2": 1.02, "optB88-vdW": 0.99, "HSE06-D3(BJ)": 0.99, "ωB97M-V": 0.86, "spread": "0.16 eV (17%)"}, "reaction_energy_with_the_by_product_in_the_gas_eV": {"r²SCAN+rVV10": 2.64, "rev-vdW-DF2": 2.44, "optB88-vdW": 2.71, "HSE06-D3(BJ)": 2.67, "ωB97M-V": 2.68, "spread": "0.27 eV (10%)"}, "vibrations": "calculated", "log10_rate_per_molecule_per_second": {"r²SCAN+rVV10": [-11.4, -5.6, -1.7], "rev-vdW-DF2": [-9.0, -3.6, 0.0], "optB88-vdW": [-12.2, -6.2, -2.2], "HSE06-D3(BJ)": [-11.7, -5.9, -1.9], "ωB97M-V": [-11.9, -6.0, -2.0], "spread": [3.2, 2.6, 2.2]}}, "loss_by_H₂O": {"equation": "C₄H₁₂NOSi* + H₂O → C₄H₁₃NOSi + OH*", "note": "In r²SCAN+rVV10 its top is crossed far faster than this, and the rate is set by the escape of what leaves.", "reaction_energy_with_the_by_product_adsorbed_eV": {"r²SCAN+rVV10": -0.1, "rev-vdW-DF2": -0.01, "optB88-vdW": -0.12, "HSE06-D3(BJ)": -0.01, "ωB97M-V": -0.11, "spread": "0.11 eV (110%)"}, "reaction_energy_with_the_by_product_in_the_gas_eV": {"r²SCAN+rVV10": 0.99, "rev-vdW-DF2": 0.94, "optB88-vdW": 1.13, "HSE06-D3(BJ)": 1.14, "ωB97M-V": 1.01, "spread": "0.20 eV (20%)"}, "vibrations": "calculated", "log10_rate_per_molecule_per_second": {"r²SCAN+rVV10": [-3.0, -0.9, 0.6], "rev-vdW-DF2": [-2.5, -0.4, 0.9], "optB88-vdW": [-4.8, -2.3, -0.6], "HSE06-D3(BJ)": [-4.9, -2.4, -0.7], "ωB97M-V": [-3.3, -1.1, 0.4], "spread": [2.4, 2.0, 1.6]}}}}, "precursor_on_a_full_layer": {"Ru(0001)": {"note": "These take the layer as given, though r²SCAN+rVV10 doesn't show it to stay at 150 or 250 or 350 °C.", "cell": "1.57 nm², with 178 atoms in the slab and its layer, 2×2 k-points and a cutoff of 510 eV", "whole_molecule": {"held_by": "no bond or hydrogen bond, going by distances", "shortest_distances_Å": {"its H to an inhibitor's H": 2.17}, "height_of_its_Hf_above_the_undisturbed_layer's_highest_heavy_atom_Å": 1.9, "bader_charge_of_the_bound_molecule_e": -0.01, "binding_energy_eV": {"r²SCAN+rVV10": -0.6, "rev-vdW-DF2": -0.52, "optB88-vdW": -0.74, "spread": "0.22 eV (37%)"}, "vibrations": "estimated", "desorption": {"log10_rate_constant_per_second": {"r²SCAN+rVV10": [12.0, "at once", "at once"], "rev-vdW-DF2": ["at once", "at once", "at once"], "optB88-vdW": [10.3, 11.7, 12.7]}}}, "fastest_reaction_by_r²SCAN+rVV10_at_250_C": {"equation": "HfCpCl₃ → C₅H₄Cl₃Hf* + H*, by C–H scission", "doubts": ["Some of these results are doubtful; see the notes after them."], "sort": "scission of one of its C–H bonds", "lengths_at_its_top_Å": {"C–H, parting": 1.49}, "reaction_energy_eV": {"r²SCAN+rVV10": -0.84, "rev-vdW-DF2": -0.53, "optB88-vdW": -0.5, "spread": "0.34 eV (40%)"}, "vibrations": "estimated", "log10_prefactor_per_second_at_250_C": 10.9, "notes_on_the_results": {"doubts": ["The search moved inhibitors by up to 1.7 Å across the face, and the energies include that. No barrier to those moves was calculated, so the layer may block more than this shows."]}}}, "HfO₂": {"cell": "1.19 nm², with 139 atoms in the slab and its layer, 1×1 k-points and a cutoff of 540 eV", "not_searched": ["The clean face's reaction HfCpCl₃ → Hf(C₅H₅)Cl₂* + Cl* wasn't searched here."], "whole_molecule": {"held_by": "no bond or hydrogen bond, going by distances", "shortest_distances_Å": {"its Cl to the face's H": 2.77}, "height_of_its_Hf_above_the_undisturbed_layer's_highest_heavy_atom_Å": 0.9, "bader_charge_of_the_bound_molecule_e": 0.0, "binding_energy_eV": {"r²SCAN+rVV10": -0.55, "rev-vdW-DF2": -0.49, "optB88-vdW": -0.73, "HSE06-D3(BJ)": -0.75, "ωB97M-V": -0.65, "spread": "0.26 eV (47%)"}, "vibrations": "estimated", "desorption": {"log10_rate_constant_per_second": {"r²SCAN+rVV10": [12.5, "at once", "at once"], "rev-vdW-DF2": ["at once", "at once", "at once"], "optB88-vdW": [10.4, 11.8, 12.7], "HSE06-D3(BJ)": [10.2, 11.7, 12.6], "ωB97M-V": [11.3, 12.6, "at once"]}}}, "other_reactions": [{"equation": "O–H* + HfCpCl₃ → O–HfCl₃* + CpH", "r²SCAN+rVV10": {"reaction_energy_with_the_by_product_in_the_gas_eV": -0.15}}, {"equation": "O–[C₄H₁₂NSi]* + HfCpCl₃ → O–Hf(C₅H₅)Cl₂* + [C₄H₁₂NSi]Cl, where the inhibitor's group is in square brackets", "doubts": ["Some of these results are doubtful; see the notes after them."], "r²SCAN+rVV10": {"reaction_energy_with_the_by_product_in_the_gas_eV": 0.33}, "notes_on_the_results": {"doubts": ["Its saddle wasn't followed down to the reactants and the products."]}}]}}, "precursor_on_a_layer_with_one_molecule_missing": {"Ru(0001)": {"note": "These take the layer as given, though r²SCAN+rVV10 doesn't show it to stay at 150 or 250 or 350 °C.", "cell": "1.57 nm², with 152 atoms in the slab and its layer, 2×2 k-points and a cutoff of 510 eV", "not_searched": ["No further reaction was searched, since in the learned potential the precursor reacts freely with the face itself."], "whole_molecule": {"held_by": "bonding of its Hf to the face's Ru and bonding of its Cl to the face's Ru", "shortest_distances_Å": {"its Cl to the face's Ru": 2.43, "its Hf to the face's Ru": 2.62}, "height_of_its_Hf_above_the_undisturbed_layer's_highest_heavy_atom_Å": -2.4, "bader_charge_of_the_bound_molecule_e": -0.48, "binding_energy_eV": {"r²SCAN+rVV10": -2.49, "rev-vdW-DF2": -1.99, "optB88-vdW": -2.01, "spread": "0.50 eV (20%)"}, "vibrations": "estimated", "desorption": {"log10_prefactor_per_second_at_250_C": 18.9, "log10_rate_constant_per_second": {"r²SCAN+rVV10": [-9.8, -4.3, -0.6], "rev-vdW-DF2": [-3.8, 0.6, 3.5], "optB88-vdW": [-4.1, 0.3, 3.3], "spread": [6.0, 4.9, 4.1]}}}, "fastest_reaction_by_r²SCAN+rVV10_at_250_C": {"equation": "HfCpCl₃ → Hf(C₅H₅)Cl₂* + Cl*", "doubts": ["Some of these results are doubtful; see the notes after them."], "sort": "scission of its Hf–Cl bond", "lengths_at_its_top_Å": {"Hf–Cl, parting": 2.9}, "reaction_energy_eV": {"r²SCAN+rVV10": -2.59, "rev-vdW-DF2": -2.07, "optB88-vdW": -2.11, "spread": "0.52 eV (20%)"}, "vibrations": "estimated", "log10_prefactor_per_second_at_250_C": 12.7, "notes_on_the_results": {"doubts": ["By r²SCAN+rVV10 at 250 °C its product mostly falls back, so its rate rests on the assumed further step, and would be higher if that is quicker, as when its parts move apart on the metal or one of them desorbs."]}}}, "HfO₂": {"cell": "1.19 nm², with 122 atoms in the slab and its layer, 1×1 k-points and a cutoff of 540 eV", "doubts": ["Some of these results are doubtful; see the notes after them."], "not_searched": ["The clean face's reaction HfCpCl₃ → Hf(C₅H₅)Cl₂* + Cl* wasn't searched here."], "whole_molecule": {"held_by": "bonding of its Hf to the face's O, bonding of its Cl to the face's Hf and hydrogen bonding of its Cl to the face's H", "shortest_distances_Å": {"its Cl to the face's H": 2.1, "its Cl to the face's Hf": 3.04, "its Hf to the face's O": 2.02}, "height_of_its_Hf_above_the_undisturbed_layer's_highest_heavy_atom_Å": -3.0, "bader_charge_of_the_bound_molecule_e": -0.15, "binding_energy_eV": {"r²SCAN+rVV10": -1.31, "rev-vdW-DF2": -0.98, "optB88-vdW": -1.31, "HSE06-D3(BJ)": -1.63, "ωB97M-V": -1.43, "spread": "0.65 eV (50%)"}, "vibrations": "estimated", "desorption": {"log10_prefactor_per_second_at_250_C": 18.9, "log10_rate_constant_per_second": {"r²SCAN+rVV10": [4.3, 7.1, 9.0], "rev-vdW-DF2": [8.3, 10.3, 11.7], "optB88-vdW": [4.3, 7.1, 9.0], "HSE06-D3(BJ)": [0.5, 4.0, 6.4], "ωB97M-V": [2.9, 6.0, 8.0], "spread": [7.8, 6.3, 5.3]}}}, "other_reactions": [{"equation": "O–H* + HfCpCl₃ → O–HfCl₃* + CpH", "doubts": ["Some of these results are doubtful; see the notes after them."], "r²SCAN+rVV10": {"reaction_energy_with_the_by_product_in_the_gas_eV": -0.67}, "notes_on_the_results": {"doubts": ["Its saddle wasn't followed down to the reactants and the products.", "Other bonds changed too, or an inhibitor was pushed up, and the energies include that."]}}, {"equation": "O–[C₄H₁₂NSi]* + HfCpCl₃ → O–Hf(C₅H₅)Cl₂* + [C₄H₁₂NSi]Cl, where the inhibitor's group is in square brackets", "r²SCAN+rVV10": {"reaction_energy_with_the_by_product_in_the_gas_eV": 0.31}}], "notes_on_the_results": {"doubts": ["Other bonds changed too, or an inhibitor was pushed up, and the energies include that."]}}}, "comparison": {"about": "These are calculated steps on ideal slabs, and no forecast of whether or where a film grows, even where the methods agree. A rule that we built on such steps called 22 of 50 published cases of selective deposition rightly (44%), where always saying “no selectivity” gets 25. What follows comes from the same states as the rates above. The precursor's uptake is how often an empty site gains it for at least a second. Where the bound molecule stays that long, every collision is assumed to count, less any that a calculated saddle before that state turns back. Otherwise it's the collisions times the chance of its likeliest reaction that leaves its central atom there. It has a range where a product can fall back or carry that atom off, or where the whole molecule, if it ignored its neighbours, would fill most sites but leaves within a second, as the further step that uses that state up takes a second or no time. Where r²SCAN+rVV10 has a by-product leave within that second, its calculated exit is the further step, and gives no range. By our own criterion the inhibitor stays where a lone molecule takes the layer's form within 100 s at 100 Pa, and then can't return to the gas within a second. A form that loses an H to a metal, or an acidic one to a bare metallic nitride's N or a metal's adsorbed O (whose hop to the metal is assumed), stays instead unless it's over 0.2 eV uphill in free energy, with that H adsorbed or gone as H₂ at 0.1 Pa, and always where we lack the H's energy. The layer is then taken to be complete, unless heat removes one of its molecules, or takes one over the top of a scission on a metal (other than a β hydrogen's), within a second, which may only thin it, and the precursor then has no rate. Nor has it where a form that wouldn't last crosses such a top, or loses one of two fragments other than H, sooner than it returns to the gas. Otherwise, where no form stays the surface is taken to be clean, though a few molecules may still break there, and where only another form does, whose layer wasn't calculated, the precursor has no rate. A layer is full by our own cut-off on what a further molecule gains, and a missing molecule's site is as it was before the inhibitor came. Further bonds, cross-links and reactions of a molecule's leftover ligands are left out, and only a few sorts of loss were searched. A form that has given off a by-product is assumed not to return, though on a hydroxylated oxide it might, by taking a neighbouring OH's proton.", "the_inhibitor's_fate": {"Ru(0001)": {"note": "These leave out a possible way of decomposing, which wasn't searched.", "r²SCAN+rVV10": ["thins or decomposes", "thins or decomposes", "thins or decomposes"], "rev-vdW-DF2": ["thins or decomposes", "thins or decomposes", "thins or decomposes"], "optB88-vdW": ["thins or decomposes", "thins or decomposes", "thins or decomposes"]}, "HfO₂": {"r²SCAN+rVV10": ["stays", "stays", "stays"], "rev-vdW-DF2": ["stays", "stays", "stays"], "optB88-vdW": ["stays", "stays", "stays"], "HSE06-D3(BJ)": ["stays", "stays", "stays"], "ωB97M-V": ["stays", "stays", "stays"]}}, "log10_of_the_precursor's_uptake_on_Ru(0001)_over_that_on_HfO₂": {"without the inhibitor": {"r²SCAN+rVV10": [0.0, 0.0, 0.0], "rev-vdW-DF2": [0.0, 0.0, 0.0], "optB88-vdW": [0.0, 0.0, 0.0], "spread": [0.0, 0.0, 0.0]}}, "at_250_C": {"the inhibitor": "By r²SCAN+rVV10, on Ru(0001) the inhibitor thins or decomposes, and on HfO₂ it stays. On Ru(0001) heat breaks up a better-held molecule of the layer in very roughly 10^-11 s (C₆H₁₇N₂Si* → CH₂* + C₅H₁₅N₂Si*, -0.6 eV), though its fragments may rejoin. What that leaves can differ from the calculated gap. On Ru(0001) H₂O removes a better-held molecule of the layer in about 10^1 s (C₆H₁₇N₂Si* + H₂O → SiMe₂(NMe₂)₂ + OH*, +0.8 eV), which may only thin it, as it's crowded. What that leaves can differ from the calculated gap. On HfO₂ H₂O removes a better-held molecule of the layer in about 10^1 s (C₄H₁₂NOSi* + H₂O → C₄H₁₃NOSi + OH*, +1.0 eV). What that leaves can differ from the calculated gap. On HfO₂ one more molecule would still lower the free energy, by about 0.7 eV, so a real layer may be denser, and may block better. On HfO₂ each of its molecules keeps a reactive group on its Si, whose further reactions are left out. The film's own surface is like HfO₂, so in this model further doses of the inhibitor would fare on the film as they do there.", "without the inhibitor": "By r²SCAN+rVV10, on Ru(0001) the precursor binds by 3.6 eV and stays, and is assumed to be taken up at every collision, which is an upper limit, as any barrier on its way in is left out. On Ru(0001) its bound state already has a bond far longer than in the gas, and so is partly reacted. On HfO₂ the precursor binds by 2.4 eV and stays, and is assumed to be taken up at every collision, which is an upper limit, as any barrier on its way in is left out. Its calculated uptake is within tenfold on the two by all 3 methods. It's over 1 s⁻¹ on both by all 3 methods."}}, "run_times": {"about": "Measured hours of all the calculations that this pair draws on, most of which other records share. A card is a GPU.", "programs": ["dft", "dft", "PET-MAD-S 1.6.0", "dft-python", "simple-dftd3 1.7"], "r²SCAN+rVV10": {"core_hours": 2416.69}, "rev-vdW-DF2": {"core_hours": 230.27}, "optB88-vdW": {"core_hours": 215.63}, "HSE06-D3(BJ)": {"core_hours": 104.54, "card_hours": 0.28}, "ωB97M-V": {"core_hours": 371.14, "card_hours": 0.52}, "searches, and other runs": {"core_hours": 868.43, "card_hours": 0.39}}}